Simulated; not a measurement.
{"defect": "N in place of O", "passivant": "H", "place": "3.3 Å into the β-Ga₂O₃ from interface 1, β-Ga₂O₃(-201) under amorphous Al₂O₃", "stack": "amorphous Al₂O₃ on β-Ga₂O₃(-201)", "series": ["H beside an impurity on one O site of β-Ga₂O₃ (at O103) in a stack of amorphous Al₂O₃ on β-Ga₂O₃(-201), by the impurity", "H beside N on the O site of β-Ga₂O₃ in a stack of amorphous Al₂O₃ on β-Ga₂O₃(-201), by its depth at interface 1, β-Ga₂O₃(-201) under amorphous Al₂O₃"], "model": "The clean cell has 270 atoms and is 10.6 × 10.6 Å in the plane. It repeats 14 Å of β-Ga₂O₃ and 11 Å of amorphous Al₂O₃, with no vacuum. The periodic stack has 14 Å of β-Ga₂O₃(-201), at its own lattice, and 11 Å of amorphous Al₂O₃, with two abrupt interfaces and no hydrogen. The glass was melted and quenched between the crystal's faces, with springs to keep the crystal whole, on the learned potential NEP89, and then annealed on the learned potential PET-MAD, while a restraint kept the layers from polarising along the normal. This one was chosen from 8 that r²SCAN relaxed, by their energies, gaps, built-in fields and odd coordinations. r²SCAN aged it by keeping whichever of 350 local disturbances lowered it, and relaxed its atoms and its period. It keeps a mean in-plane tension of 4 GPa, the interfaces' own included. It is one model of many possible local structures. The Al₂O₃ has partly ordered, following the crystal, with its O in five planes, so it is no true glass, though its band edges are taken as the glass's.", "method": "Plane-wave PAW DFT in our DFT code, with waves that fade out about a cutoff of 510 eV and end at 561, the one k-point (¼, ¼, ¼) and 0.01 eV of Gaussian smearing. The meta-GGA r²SCAN and the screened hybrid HSE06 each relaxed all the atoms, at a fixed lattice. The learned potential PET-MAD, which knows no charge, relaxed 48 starts of the bare defect and 80 with the passivant, and proposed their forms. Rough neutral single points, and then the relaxed states' orbitals, suggested which charges could be stable with the Fermi level between about 0.0 and 4.4 eV on HSE06's scale below. No charge past ±4 was tried, nor past ±2 in a cell that differs from the clean one only by an O atom or an added H. This case is an exception, as its search went on to +6. r²SCAN relaxed the likeliest forms, and any that were built by rule, with the charge +4, +3, +2, +1, 0 or −1 when bare and +4, +3, +2, +1 or 0 with the passivant. In each charge that the bare defect or the passivated one held, it also relaxed any new form among the lowest two that another learned potential found from those forms and 32 or more distortions. For the bare and the passivated defect that search had two rounds, whose starts and forms are counted together, repeats included. The second had more and other distortions, and handed up to twice as many forms to r²SCAN. Since the first binding energies suggested that the two cells had settled differently, each was then also started from the other's stable states, with the passivant taken out or put in as ions. In the end, in the model of the images, one Gaussian and its dipole were replaced, unless that gave a lower energy, by three Gaussian charges of either sign, at the defect's centre and 4 Å above and below it, which add up to its own and are fitted to the far atoms' potential. The forms were then ranked again. HSE06 relaxed the lowest of them, and further starts. Each charge's lowest state was then solved again with a free spin and a search for lower electronic states. A charge counts only if it stays at the defect, and its periodic images are removed by this study's own solution of Komsa and Pasquarello's model for layered dielectrics. The single points are only of the charges that HSE06 holds. So small a cell can't show a shallow level. A layer's band edges are calculated apart, in the same functional on a k-mesh, and lined up by the potential at its inner atoms. They are the bulk material's, and lack a thin layer's confinement, though a monolayer's are those of the lone sheet. A crystal's have r²SCAN's shift from spin–orbit coupling, which nothing else has, and a glass's lie in the tails of its bands. No energy has vibrations or temperature.", "known_errors": "Against 10 measured activation energies of H₂'s reaction with dangling bonds and of the H's loss, with zero-point terms, HSE06 was 0.35 eV off on average (16% of their size). That missed our marks, but beat predicting no change between like cases. The others' mean misses were: HISS 0.36 eV (17%), r²SCAN 0.39 eV (18%). At the Si and Ge of a channel, its barriers counted from H₂ in the gas were on average 0.33 eV too low (21%), and its energies to free an H atom 0.48 eV too high (18%). Some of the measured barriers count from H₂ dissolved in the oxide, which could move that first error by 0.1 eV (6%) either way. Those are all in Si, SiGe, SiC or SiO₂, and no other material's, passivant's or step's energy was checked. r²SCAN's anharmonic X–H stretches were on average 2.6% from 12 measured ones, some of them on free surfaces. That failed our check, as it did no better between like cases than predicting no change. Against 10 measured levels of dangling bonds at Si and SiC under SiO₂, HSE06 was 0.58 eV off on average (28% of the gap). That failed our check, as it did no better between like cases than predicting no change. On Si its +1/0 levels were on average 0.31 eV too low (28%), and its 0/−1 levels 0.13 eV too high (12%). On SiC those of a C adatom over a second-layer C, which may not be the measured centre, were 2.01 eV too high (62%). Against 46 measured levels of main-group defects in bulk crystals, placed in the middle of such stacks' channels, HSE06 gave a value for 43, and was 0.13 eV off on average (7% of the gap). That missed our marks, but beat predicting no change between like cases. Against 24 measured levels of transition metals placed likewise, HSE06 was 0.18 eV off on average (13% of the gap). That passed our check. Against 9 measured levels in insulators, which are less surely assigned, HSE06 gave a value for 7, and was 0.54 eV off on average (8% of the insulator's calculated gap), mostly too low. That missed our marks, but beat predicting no change between like cases. Against 36 measured valence offsets at insulators, HSE06 was 0.73 eV off on average (36% of their size), mostly too low. That missed our marks, but beat predicting no change between like cases. HSE06's isotropic hyperfine couplings were a median of 22% from 9 measured ones. That missed our marks, but beat predicting no change between like cases. This stack's HSE06 barrier for holes from β-Ga₂O₃ into amorphous Al₂O₃, as a mean over its interfaces, is 0.77 eV (14% of the latter layer's calculated gap) under the median of 3 laboratories' measurements, which span 0.8 eV. A 4×4 k-mesh moved r²SCAN's formation energies of seven defects by up to 0.03 eV (about 1%) in a stack on Si that is 12 Å wide, and a Si vacancy's by 0.18 eV (about 5%) in one of 11 Å. The search for forms had one round unless the method says two, and it can miss a lower one, above all in a glass. After one round, a harder search put some charge over 0.1 eV lower in r²SCAN in 18 of 70 random defects, by 0.55 eV on average (19% of those formation energies) and up to 1.3. After two, a third round did so in 8 of 50 others, by 0.47 eV on average (23% of those formation energies) and up to 1.0. A state with fewer than two unpaired electrons had our DFT code's light search for lower electronic states, and its standard one lowered none of 180 such states. In 139 defects, VASP's r²SCAN levels on the same structures differed by 0.02 eV on average (0.8% of the first layer's HSE06 gap). In 73 cases drawn at random, a wider search from another seed found a passivated form over 0.1 eV lower in r²SCAN for 21, by up to 3.44 eV (74% of its binding energy). In 69 cases, VASP's r²SCAN binding energy on the same structures differed by 0.03 eV on average (0.5%).", "notes": ["In HSE06's charge +6, +5, +4, +3 and +1 the passivant isn't bonded to N271, as it is in the rest. A level between the two sorts moves the passivant, which may have a barrier.", "The lone interstitial: In HSE06's charge +1 it brings the new bond O105–H271.", "In HSE06 the valence band of amorphous Al₂O₃ reaches into the gap of β-Ga₂O₃, to 0.69 eV, so a level or a Fermi level under that lies in that band.", "Bare: In HSE06 these atoms have left their sites in the clean stack, by up to 1.8 Å: in charge +5, Ga41. The energies and levels of such a charge include that rearrangement.", "Bare: In HSE06 the far atoms' potential fits the model of charge +5 and +4 poorly, so its correction is less sure.", "With the passivant: In HSE06 these atoms have left their sites in the clean stack, by up to 1.8 Å: in charge +6, Ga41. The energies and levels of such a charge include that rearrangement.", "With the passivant: In charge +1 the atoms ended in different forms in HSE06 and r²SCAN, so part of their difference is one of structure.", "With the passivant: In HSE06 the far atoms' potential fits the model of charge +6 and +5 poorly, so its correction is less sure.", "With the passivant: In charge +6 it lies 4.7 Å into the β-Ga₂O₃ from interface 1, β-Ga₂O₃(-201) under amorphous Al₂O₃.", "With the passivant: In charge +4 it lies 4.3 Å into the β-Ga₂O₃ from interface 1, β-Ga₂O₃(-201) under amorphous Al₂O₃."], "conventions": "Edges, levels and orbitals count from each functional's own valence edge of β-Ga₂O₃, where that layer comes nearest to the bare defect, though a lone interstitial inside that layer counts from the edge at its own place. A built-in field makes that edge vary with depth, which moves any energy that changes the charge. A binding energy is what it takes to remove the passivant, and a reaction energy is negative where passivation gives energy off. An energy at an edge or at mid-gap has the Fermi level there in β-Ga₂O₃, and each defect in its lowest held charge. Atoms keep their numbers in the clean stack, added ones follow those, and z runs across the layers. Each near atom is at its periodic image nearest the defect, so a bond may cross the cell's edge. An IAO charge is an atom's charge in our DFT code's intrinsic atomic orbitals.", "band_edges_eV": {"HSE06": {"β-Ga₂O₃": {"valence": 0.0, "conduction": 4.19}, "amorphous Al₂O₃": {"valence": 0.69, "conduction": 6.13}}, "HISS": {"β-Ga₂O₃": {"valence": 0.0, "conduction": 5.35}, "amorphous Al₂O₃": {"valence": 0.75, "conduction": 7.26}}, "TASK": {"β-Ga₂O₃": {"valence": 0.0, "conduction": 4.22}, "amorphous Al₂O₃": {"valence": 0.74, "conduction": 6.86}}, "r²SCAN": {"β-Ga₂O₃": {"valence": 0.0, "conduction": 3.02}, "amorphous Al₂O₃": {"valence": 0.68, "conduction": 5.05}}, "G₀W₀ from HSE06, in the bulk crystal, on HSE06's scale, with no like correction to the defect's levels": {"known_error": "G₀W₀'s edges aren't shown to be better than the hybrids'. It has no vertex terms or vibrations, its gap of Si is 1.41 eV, or 26% over the 1.12 measured at room temperature, and a start from r²SCAN made seven crystals' gaps 6 to 15% narrower.", "β-Ga₂O₃": {"valence": -1.09, "conduction": 4.38}}}, "binding_energy_eV": {"against a free H atom": {"with both in charge +5": {"HSE06": 3.68, "HISS": 4.02}, "with both in charge +4": {"HSE06": 3.66, "HISS": 4.03}, "with both in charge +3": {"HSE06": 3.97, "HISS": 4.06}, "with both in charge +2": {"HSE06": 3.58, "HISS": 3.64, "r²SCAN": 3.61}, "with both in charge +1": {"HSE06": 4.16, "HISS": 4.35, "r²SCAN": 4.34}, "with both in charge 0": {"HSE06": 4.52, "HISS": 4.53, "r²SCAN": 4.49}, "at the valence edge": {"HSE06": 4.02, "HISS": 4.76, "r²SCAN": 3.89}, "at mid-gap": {"HSE06": 4.52, "HISS": 4.53, "r²SCAN": 4.49}, "at the conduction edge": {"HSE06": 3.11, "HISS": 2.77, "r²SCAN": 3.42}}, "against interstitial H, as found at one place 4.3 Å into the β-Ga₂O₃": {"at the valence edge, where HSE06 gives that the charge +1": {"r²SCAN": -0.56}, "at mid-gap, where HSE06 gives that the charge +1": {"HSE06": 1.32, "r²SCAN": 1.55}, "at the conduction edge, where HSE06 gives that the charge +1": {"HSE06": 2.0, "r²SCAN": 1.99}}}, "reaction_energy_at_mid-gap_eV": {"exchanging atoms with H₂ molecules": {"HSE06": -2.26, "HISS": -2.27, "r²SCAN": -2.15}}, "effect on the gap of β-Ga₂O₃": {"bare, it has a deep level in the gap, though the search didn't reach charge +7, which may be lower; with the passivant, it has a deep level in the gap, though the search didn't reach charge +8, which may be lower": ["HSE06", "HISS", "TASK", "r²SCAN"]}, "lowest_held_charges_as_the_Fermi_level_rises_through_that_gap": {"bare": {"HSE06": ["+5", "+4", "+3", "+2", "0", "−1"], "HISS": ["+5", "+3", "+2", "0", "−1"], "TASK": ["+3", "+2", "0", "−1"], "r²SCAN": ["+2", "0", "−1"]}, "passivated": {"HSE06": ["+6", "+5", "+3", "+2", "0"], "HISS": ["+6", "+5", "+3", "0"], "TASK": ["+3", "0"], "r²SCAN": ["+3", "0"]}}, "charge_transition_levels_eV": {"bare": {"+5/+4": {"HSE06": 0.57, "HISS": 1.05, "TASK": -0.95}, "+4/+3": {"HSE06": 0.65, "HISS": 1.01, "TASK": -0.08}, "+3/+2": {"HSE06": 0.79, "HISS": 1.41, "TASK": 0.22}, "+2/+1, which are never the lowest together in HSE06": {"HSE06": 2.18, "HISS": 2.91, "TASK": 1.36, "r²SCAN": 1.27}, "+2/0": {"HSE06": 1.68, "HISS": 2.27, "TASK": 0.69, "r²SCAN": 0.7}, "+1/0, which are never the lowest together in HSE06": {"HSE06": 1.18, "HISS": 1.63, "TASK": 0.03, "r²SCAN": 0.13}, "0/−1": {"HSE06": 2.78, "HISS": 3.59, "TASK": 2.06, "r²SCAN": 1.95}}, "passivated": {"+6/+5": {"HSE06": 0.34, "HISS": 0.74, "TASK": -0.74}, "+5/+4, which are never the lowest together in HSE06": {"HSE06": 0.59, "HISS": 1.04, "TASK": -0.37}, "+5/+3": {"HSE06": 0.47, "HISS": 1.01, "TASK": -0.37}, "+4/+3, which are never the lowest together in HSE06": {"HSE06": 0.35, "HISS": 0.98, "TASK": -0.37}, "+3/+2": {"HSE06": 1.17, "HISS": 1.83, "TASK": 0.31, "r²SCAN": 0.28}, "+3/0": {"HSE06": 1.2, "HISS": 1.82, "TASK": 0.24, "r²SCAN": 0.27}, "+2/+1, which are never the lowest together in HSE06": {"HSE06": 1.61, "HISS": 2.19, "TASK": 0.54, "r²SCAN": 0.53}, "+2/0": {"HSE06": 1.21, "HISS": 1.82, "TASK": 0.21, "r²SCAN": 0.26}, "+1/0, which are never the lowest together in HSE06": {"HSE06": 0.81, "HISS": 1.45, "TASK": -0.12, "r²SCAN": -0.01}}}, "agreement_of_the_functionals": {"spread_of_the_binding_energy_at_mid-gap": "0.04 eV, or 1% of HSE06's binding energy", "all_give_the_reaction_with_the_elements_one_sign": true}, "bare_at_mid-gap_in_HSE06": [{"charge": "0", "net_spin_moment_mu_B": 1, "atoms": [{"atom": "N271", "bonds_angstrom": {"Ga41": 1.886, "Ga47": 1.97, "Ga46": 1.981}, "bond_angles_degrees": [103.7, 123.0, 123.9], "iao_charge": -0.59}], "new_bonds_angstrom": {"Ga41–N271": 1.89, "Ga46–N271": 1.98, "Ga47–N271": 1.97}, "largest_move_of_a_host_atom_angstrom": {"within 5 Å": 0.07, "beyond": 0.02}, "hirshfeld_spins": {"N271": 0.79}, "hyperfine_couplings_MHz": [{"atom": "Ga41", "isotope": "Ga-69", "isotropic": -133.0, "principal_values": [-141.3, -137.8, -120.0]}, {"atom": "Ga47", "isotope": "Ga-69", "isotropic": -111.3, "principal_values": [-114.5, -112.0, -107.5]}, {"atom": "N271", "isotope": "N-14", "isotropic": 32.2, "principal_values": [-8.5, -8.2, 113.4]}, {"atom": "Ga46", "isotope": "Ga-69", "isotropic": -101.5, "principal_values": [-104.7, -102.0, -97.7]}], "localised_orbitals": [{"eV": 0.23, "spin": "down", "filling": 1.0, "share_on_the_near_atoms": 0.44, "largest_shares": {"N271": 0.23, "O259": 0.07, "O230": 0.04}}, {"eV": 3.7, "spin": "down", "filling": 0.0, "share_on_the_near_atoms": 0.94, "largest_shares": {"N271": 0.71}}], "included_correction_for_periodic_images_eV": 0.0}], "passivated_in_HSE06": [{"charge": "+6", "net_spin_moment_mu_B": 0, "atoms": [{"atom": "N271", "bonds_angstrom": {"O99": 1.211, "O79": 1.288}, "bond_angles_degrees": [113.6], "iao_charge": 0.35}, {"atom": "H272", "bonds_angstrom": {"O73": 0.964}, "iao_charge": 0.39}, {"atom": "Ga30", "bonds_angstrom": {"O80": 1.831, "O71": 1.887, "O67": 1.932, "O63": 1.992, "O69": 2.242}, "iao_charge": 1.15, "iao_charge_in_the_clean_stack": 1.12}, {"atom": "O85", "bonds_angstrom": {"Ga40": 1.897, "Ga41": 1.942, "Ga39": 1.964}, "bond_angles_degrees": [87.7, 97.3, 137.1], "iao_charge": -0.75, "iao_charge_in_the_clean_stack": -0.76}, {"atom": "Ga32", "bonds_angstrom": {"O82": 1.843, "O67": 1.879, "O70": 1.932, "O63": 2.02, "O73": 2.153}, "iao_charge": 1.15, "iao_charge_in_the_clean_stack": 1.12}, {"atom": "O79", "bonds_angstrom": {"N271": 1.288, "Ga38": 2.025}, "bond_angles_degrees": [115.1], "iao_charge": -0.37, "iao_charge_in_the_clean_stack": -0.77}, {"atom": "Ga33", "bonds_angstrom": {"O86": 1.847, "O62": 1.892, "O65": 1.95, "O76": 1.984, "O70": 2.008}, "iao_charge": 1.14, "iao_charge_in_the_clean_stack": 1.12}, {"atom": "Ga40", "bonds_angstrom": {"O77": 1.768, "O85": 1.897, "O109": 1.909, "O115": 1.913}, "bond_angles_degrees": [89.1, 93.2, 101.1, 104.4, 114.1, 154.0], "iao_charge": 1.12, "iao_charge_in_the_clean_stack": 1.14}], "new_bonds_angstrom": {"Ga39–O105": 2.07, "Ga40–O109": 1.91, "Ga41–O84": 1.95, "Ga41–O85": 1.94, "Ga41–O115": 2.06, "Ga42–O76": 2.28, "Ga47–O255": 2.12, "O73–H272": 0.96, "O79–N271": 1.29, "O99–N271": 1.21, "Al153–O211": 1.96, "Al169–O243": 2.09, "Al171–O217": 1.94, "Al186–O248": 1.97}, "broken_bonds_angstrom": {"Ga30–O85": 2.57, "Ga32–O79": 2.72, "Ga33–O79": 2.94, "Ga40–O84": 2.69, "Ga41–O99": 2.79, "Ga47–O105": 3.15, "Ga48–O109": 2.44, "Ga49–O115": 2.31, "Ga51–O99": 3.42, "Al173–O248": 2.66, "Al181–O233": 2.45, "Al183–O243": 2.46}, "largest_move_of_a_host_atom_angstrom": {"within 5 Å": 1.79, "beyond": 0.96}, "localised_orbitals": [{"eV": 2.35, "spin": "both", "filling": 0.0, "share_on_the_near_atoms": 0.93, "largest_shares": {"N271": 0.47, "O99": 0.25, "O79": 0.14}}], "included_correction_for_periodic_images_eV": 3.08}, {"charge": "+5", "net_spin_moment_mu_B": 1, "atoms": [{"atom": "N271", "bonds_angstrom": {"O79": 1.132}, "iao_charge": 0.2}, {"atom": "H272", "bonds_angstrom": {"O105": 0.992}, "iao_charge": 0.37}, {"atom": "O79", "bonds_angstrom": {"N271": 1.132}, "iao_charge": 0.04, "iao_charge_in_the_clean_stack": -0.77}, {"atom": "Ga32", "bonds_angstrom": {"O82": 1.864, "O67": 1.877, "O73": 1.957, "O63": 2.005, "O70": 2.01}, "iao_charge": 1.14, "iao_charge_in_the_clean_stack": 1.12}, {"atom": "Ga33", "bonds_angstrom": {"O86": 1.876, "O62": 1.885, "O76": 1.959, "O70": 1.977, "O65": 2.021}, "iao_charge": 1.14, "iao_charge_in_the_clean_stack": 1.12}, {"atom": "Ga38", "bonds_angstrom": {"O87": 1.807, "O112": 1.81, "O89": 1.82}, "bond_angles_degrees": [110.4, 116.2, 118.0], "iao_charge": 1.15, "iao_charge_in_the_clean_stack": 1.14}, {"atom": "Ga47", "bonds_angstrom": {"O129": 1.785, "O145": 1.828, "O121": 1.844, "O255": 1.991}, "bond_angles_degrees": [85.2, 95.0, 95.0, 110.8, 112.0, 137.0], "iao_charge": 1.14, "iao_charge_in_the_clean_stack": 1.12}, {"atom": "O105", "bonds_angstrom": {"H272": 0.992, "Ga42": 1.859, "Ga48": 2.004}, "bond_angles_degrees": [96.4, 102.2, 129.8], "iao_charge": -0.72, "iao_charge_in_the_clean_stack": -0.77}], "new_bonds_angstrom": {"Ga47–O255": 1.99, "O79–N271": 1.13, "O105–H272": 0.99, "Al153–O211": 1.95, "Al171–O217": 1.81, "Al186–O248": 1.97}, "broken_bonds_angstrom": {"Ga32–O79": 2.9, "Ga33–O79": 3.43, "Ga38–O79": 2.87, "Ga47–O105": 3.34, "Ga47–O112": 2.49, "O129–Al171": 2.71, "Al152–O217": 2.31, "Al173–O248": 2.69, "Al181–O233": 2.43}, "largest_move_of_a_host_atom_angstrom": {"within 5 Å": 1.34, "beyond": 0.86}, "hirshfeld_spins": {"N271": 0.52, "O79": 0.35}, "hyperfine_couplings_MHz": [{"atom": "O79", "isotope": "O-17", "isotropic": -27.1, "principal_values": [-164.6, 38.6, 44.7]}, {"atom": "N271", "isotope": "N-14", "isotropic": 13.8, "principal_values": [-20.7, -19.4, 81.6]}, {"atom": "Ga41", "isotope": "Ga-69", "isotropic": -16.7, "principal_values": [-28.9, -28.6, 7.5]}, {"atom": "O99", "isotope": "O-17", "isotropic": -6.4, "principal_values": [-12.1, -3.8, -3.5]}], "localised_orbitals": [{"eV": 1.73, "spin": "up", "filling": 0.0, "share_on_the_near_atoms": 0.95, "largest_shares": {"N271": 0.55, "O79": 0.34}}, {"eV": 2.12, "spin": "down", "filling": 0.0, "share_on_the_near_atoms": 0.94, "largest_shares": {"N271": 0.56, "O79": 0.34}}, {"eV": 2.41, "spin": "down", "filling": 0.0, "share_on_the_near_atoms": 0.91, "largest_shares": {"N271": 0.47, "O79": 0.3}}], "included_correction_for_periodic_images_eV": 2.46}, {"charge": "+4", "net_spin_moment_mu_B": 2, "atoms": [{"atom": "N271", "bonds_angstrom": {"O79": 1.243, "Ga41": 2.05}, "bond_angles_degrees": [120.0], "iao_charge": -0.03}, {"atom": "H272", "bonds_angstrom": {"O105": 0.988}, "iao_charge": 0.36}, {"atom": "O79", "bonds_angstrom": {"N271": 1.243, "Ga38": 2.067}, "bond_angles_degrees": [112.5], "iao_charge": -0.26, "iao_charge_in_the_clean_stack": -0.77}, {"atom": "Ga32", "bonds_angstrom": {"O82": 1.872, "O67": 1.903, "O73": 1.949, "O63": 1.985, "O70": 2.035}, "iao_charge": 1.13, "iao_charge_in_the_clean_stack": 1.12}, {"atom": "Ga33", "bonds_angstrom": {"O86": 1.881, "O62": 1.894, "O76": 1.959, "O70": 1.978, "O65": 2.0}, "iao_charge": 1.13, "iao_charge_in_the_clean_stack": 1.12}, {"atom": "Ga47", "bonds_angstrom": {"O129": 1.831, "O145": 1.839, "O121": 1.855, "O112": 2.116, "O255": 2.159}, "iao_charge": 1.14, "iao_charge_in_the_clean_stack": 1.12}, {"atom": "O105", "bonds_angstrom": {"H272": 0.988, "Ga42": 1.871, "Ga48": 2.015}, "bond_angles_degrees": [95.0, 101.3, 130.2], "iao_charge": -0.71, "iao_charge_in_the_clean_stack": -0.77}], "new_bonds_angstrom": {"Ga41–N271": 2.05, "Ga47–O255": 2.16, "O79–N271": 1.24, "O105–H272": 0.99, "Al153–O211": 1.98, "Al171–O217": 2.02}, "broken_bonds_angstrom": {"Ga32–O79": 2.52, "Ga33–O79": 3.06, "Ga47–O105": 3.08}, "largest_move_of_a_host_atom_angstrom": {"within 5 Å": 0.99, "beyond": 0.6}, "hirshfeld_spins": {"N271": 1.18, "O79": 0.51}, "hyperfine_couplings_MHz": [{"atom": "Ga41", "isotope": "Ga-69", "isotropic": 31.3, "principal_values": [18.0, 19.4, 56.6]}, {"atom": "N271", "isotope": "N-14", "isotropic": 32.4, "principal_values": [-4.9, 47.6, 54.7]}, {"atom": "O79", "isotope": "O-17", "isotropic": -22.5, "principal_values": [-54.7, -36.1, 23.3]}, {"atom": "Ga38", "isotope": "Ga-69", "isotropic": 29.8, "principal_values": [24.5, 24.6, 40.2]}], "localised_orbitals": [{"eV": 2.28, "spin": "down", "filling": 0.0, "share_on_the_near_atoms": 0.89, "largest_shares": {"N271": 0.51, "O79": 0.19, "Ga41": 0.08}}, {"eV": 3.56, "spin": "down", "filling": 0.0, "share_on_the_near_atoms": 0.89, "largest_shares": {"N271": 0.56, "O79": 0.24}}], "included_correction_for_periodic_images_eV": 1.59}, {"charge": "+3", "net_spin_moment_mu_B": 1, "atoms": [{"atom": "N271", "bonds_angstrom": {"O79": 1.337, "Ga41": 1.955, "Ga47": 2.096}, "bond_angles_degrees": [108.8, 117.2, 127.1], "iao_charge": -0.25}, {"atom": "H272", "bonds_angstrom": {"O105": 0.986}, "iao_charge": 0.37}, {"atom": "O79", "bonds_angstrom": {"N271": 1.337, "Ga38": 1.952}, "bond_angles_degrees": [115.2], "iao_charge": -0.37, "iao_charge_in_the_clean_stack": -0.77}, {"atom": "Ga32", "bonds_angstrom": {"O82": 1.892, "O67": 1.932, "O73": 1.938, "O63": 1.959, "O70": 2.059}, "iao_charge": 1.12, "iao_charge_in_the_clean_stack": 1.12}, {"atom": "Ga33", "bonds_angstrom": {"O86": 1.887, "O62": 1.893, "O76": 1.946, "O70": 1.96, "O65": 2.009}, "iao_charge": 1.12, "iao_charge_in_the_clean_stack": 1.12}, {"atom": "Ga47", "bonds_angstrom": {"O145": 1.876, "O129": 1.96, "O112": 1.964, "O121": 1.97, "N271": 2.096}, "iao_charge": 1.08, "iao_charge_in_the_clean_stack": 1.12}, {"atom": "O105", "bonds_angstrom": {"H272": 0.986, "Ga42": 1.905, "Ga48": 2.041}, "bond_angles_degrees": [95.3, 100.9, 129.1], "iao_charge": -0.69, "iao_charge_in_the_clean_stack": -0.77}], "new_bonds_angstrom": {"Ga41–N271": 1.95, "Ga47–N271": 2.1, "O79–N271": 1.34, "O105–H272": 0.99}, "broken_bonds_angstrom": {"Ga32–O79": 2.44, "Ga33–O79": 3.19, "Ga47–O105": 2.47}, "largest_move_of_a_host_atom_angstrom": {"within 5 Å": 1.04, "beyond": 0.16}, "hirshfeld_spins": {"N271": 0.61, "O79": 0.26}, "hyperfine_couplings_MHz": [{"atom": "O79", "isotope": "O-17", "isotropic": -31.0, "principal_values": [-124.7, 14.2, 17.5]}, {"atom": "N271", "isotope": "N-14", "isotropic": 34.7, "principal_values": [-3.0, -0.4, 107.6]}, {"atom": "Ga41", "isotope": "Ga-69", "isotropic": -93.8, "principal_values": [-99.7, -94.4, -87.2]}, {"atom": "Ga47", "isotope": "Ga-69", "isotropic": -51.8, "principal_values": [-55.8, -52.8, -46.9]}], "localised_orbitals": [{"eV": -0.58, "spin": "up", "filling": 1.0, "share_on_the_near_atoms": 0.51, "largest_shares": {"N271": 0.28, "O79": 0.18}}, {"eV": 3.07, "spin": "down", "filling": 0.0, "share_on_the_near_atoms": 0.88, "largest_shares": {"N271": 0.55, "O79": 0.22}}], "included_correction_for_periodic_images_eV": 0.73}, {"charge": "+2", "net_spin_moment_mu_B": 0, "atoms": [{"atom": "N271", "bonds_angstrom": {"H272": 1.017, "O79": 1.456, "Ga41": 1.959, "Ga47": 2.159}, "bond_angles_degrees": [101.9, 102.3, 107.2, 110.0, 115.0, 118.8], "iao_charge": -0.41}, {"atom": "H272", "bonds_angstrom": {"N271": 1.017}, "iao_charge": 0.28}, {"atom": "Ga33", "bonds_angstrom": {"O86": 1.898, "O62": 1.911, "O76": 1.918, "O65": 1.971, "O70": 1.976}, "iao_charge": 1.13, "iao_charge_in_the_clean_stack": 1.12}, {"atom": "O79", "bonds_angstrom": {"N271": 1.456, "Ga38": 1.926, "Ga32": 2.19}, "bond_angles_degrees": [107.5, 110.4, 119.7], "iao_charge": -0.47, "iao_charge_in_the_clean_stack": -0.77}], "new_bonds_angstrom": {"Ga41–N271": 1.96, "Ga47–N271": 2.16, "O79–N271": 1.46, "N271–H272": 1.02}, "broken_bonds_angstrom": {"Ga33–O79": 3.0}, "largest_move_of_a_host_atom_angstrom": {"within 5 Å": 0.85, "beyond": 0.1}, "included_correction_for_periodic_images_eV": 0.32}, {"charge": "+1", "net_spin_moment_mu_B": 1, "atoms": [{"atom": "N271", "bonds_angstrom": {"Ga41": 1.856, "Ga47": 1.975, "Ga46": 1.992}, "bond_angles_degrees": [103.3, 121.9, 126.8], "iao_charge": -0.59}, {"atom": "H272", "bonds_angstrom": {"O99": 1.039}, "iao_charge": 0.37}], "new_bonds_angstrom": {"Ga41–N271": 1.86, "Ga46–N271": 1.99, "Ga47–N271": 1.97, "O99–H272": 1.04}, "largest_move_of_a_host_atom_angstrom": {"within 5 Å": 0.21, "beyond": 0.07}, "hirshfeld_spins": {"N271": 0.78}, "hyperfine_couplings_MHz": [{"atom": "Ga41", "isotope": "Ga-69", "isotropic": -154.9, "principal_values": [-162.3, -161.4, -141.1]}, {"atom": "N271", "isotope": "N-14", "isotropic": 31.8, "principal_values": [-8.9, -8.7, 113.0]}, {"atom": "Ga47", "isotope": "Ga-69", "isotropic": -102.6, "principal_values": [-105.6, -102.8, -99.3]}, {"atom": "Ga46", "isotope": "Ga-69", "isotropic": -93.8, "principal_values": [-96.8, -94.2, -90.4]}], "localised_orbitals": [{"eV": 3.23, "spin": "down", "filling": 0.0, "share_on_the_near_atoms": 0.85, "largest_shares": {"N271": 0.71}}], "included_correction_for_periodic_images_eV": 0.09}, {"charge": "0", "net_spin_moment_mu_B": 0, "atoms": [{"atom": "N271", "bonds_angstrom": {"H272": 1.009, "Ga41": 1.886, "Ga47": 1.976, "Ga46": 1.984}, "bond_angles_degrees": [100.1, 101.3, 106.0, 106.1, 120.6, 121.2], "iao_charge": -0.83}, {"atom": "H272", "bonds_angstrom": {"N271": 1.009}, "iao_charge": 0.28}], "new_bonds_angstrom": {"Ga41–N271": 1.89, "Ga46–N271": 1.98, "Ga47–N271": 1.98, "N271–H272": 1.01}, "largest_move_of_a_host_atom_angstrom": {"within 5 Å": 0.09, "beyond": 0.03}, "included_correction_for_periodic_images_eV": 0.0, "near_atoms_angstrom": {"N271": [0.19, -0.19, 0.43], "H272": [-0.19, 0.19, -0.43], "Ga41": [1.4, -1.45, -0.28], "Ga47": [-1.37, -0.79, 1.49], "Ga46": [0.82, 1.35, 1.5], "O73": [0.83, 1.31, -2.15], "O79": [-1.34, -0.8, -2.16], "O112": [-2.58, 0.48, 0.49], "O111": [-0.39, 2.61, 0.5], "Ga37": [-0.31, 2.53, -1.37], "Ga38": [-2.51, 0.39, -1.38], "O121": [-0.94, 1.02, 2.6], "O63": [1.46, -1.52, -2.16], "Ga32": [0.24, -0.26, -3.16], "O96": [3.09, -0.97, 0.24], "O99": [0.88, -3.12, 0.25], "O144": [1.86, 0.27, 2.68], "O145": [-0.33, -1.86, 2.69], "O87": [-1.99, 2.05, -1.95]}}], "hydrogen's_vibrations_in_r²SCAN": {"charge": "0", "stretches_with_only_that_bond's_atoms_moving_per_cm": [{"bond": "N271–H272", "length_angstrom": 1.012, "with_H": {"harmonic": 3542, "anharmonic_fundamental": 3396}, "with_D": {"harmonic": 2588, "anharmonic_fundamental": 2510}}], "harmonic_modes_of_its_H_with_all_other_atoms_held_per_cm": [789, 999, 3434], "their_zero_point_energy_eV": {"H": 0.324, "D": 0.229}}, "higher_forms_with_the_passivant": {"charge +6": {"HSE06": [{"eV_higher": 0.07, "net_spin_moment_mu_B": 0, "new_bonds_angstrom": {"Ga38–O64": 2.25, "Ga41–O84": 2.29, "Ga41–O85": 2.13, "Ga41–O115": 2.06, "Ga47–O255": 1.94, "O79–N271": 1.09, "O105–H272": 1.0, "Al153–O211": 1.94, "Al171–O217": 1.79, "Al186–O248": 1.95}, "broken_bonds_angstrom": {"Ga32–O79": 3.21, "Ga33–O79": 3.99, "Ga38–O79": 3.46, "Ga47–O105": 3.44, "Ga47–O112": 2.62, "Ga49–O115": 2.34, "O129–Al171": 2.85, "Al152–O217": 2.32, "Al173–O248": 2.7, "Al181–O233": 2.43}}, {"eV_higher": 0.11, "net_spin_moment_mu_B": 0, "new_bonds_angstrom": {"Ga40–O109": 1.91, "Ga41–O84": 1.93, "Ga41–O85": 1.95, "Ga41–O115": 2.1, "Ga42–O76": 2.0, "Ga47–O255": 2.01, "O79–N271": 1.31, "O99–N271": 1.2, "O105–H272": 0.97, "Al153–O211": 1.92, "Al169–O243": 2.07, "Al171–O217": 1.93, "Al186–O248": 1.97}, "broken_bonds_angstrom": {"Ga30–O85": 2.58, "Ga32–O79": 2.66, "Ga33–O79": 2.94, "Ga34–O76": 2.51, "Ga40–O84": 2.74, "Ga41–O99": 2.66, "Ga47–O105": 2.85, "Ga48–O109": 2.48, "Ga49–O115": 2.31, "Ga51–O99": 3.47, "Al173–O248": 2.66, "Al183–O243": 2.44}}, {"eV_higher": 0.28, "net_spin_moment_mu_B": 0, "new_bonds_angstrom": {"Ga39–O105": 2.08, "Ga40–O109": 1.9, "Ga41–O84": 1.92, "Ga41–O85": 1.92, "Ga41–O115": 1.99, "Ga42–O76": 2.17, "Ga47–O255": 2.13, "O79–N271": 1.29, "O96–H272": 0.97, "O99–N271": 1.21, "Al153–O211": 1.96, "Al169–O243": 2.03, "Al171–O217": 1.95, "Al186–O248": 1.96}, "broken_bonds_angstrom": {"Ga30–O85": 2.64, "Ga32–O79": 2.63, "Ga33–O79": 2.99, "Ga40–O84": 2.7, "Ga41–O99": 2.8, "Ga47–O105": 3.1, "Ga48–O109": 2.41, "Ga49–O115": 2.43, "Ga51–O99": 3.39, "Al173–O248": 2.67, "Al183–O243": 2.48}}, {"eV_higher": 1.09, "net_spin_moment_mu_B": 0, "new_bonds_angstrom": {"Ga38–O93": 2.29, "Ga41–N271": 2.21, "Ga47–O255": 2.04, "Ga57–O221": 2.02, "O79–N271": 1.17, "O105–H272": 0.99, "O145–N271": 1.36, "Al153–O211": 1.92, "Al171–O217": 1.91, "Al186–O248": 1.95}, "broken_bonds_angstrom": {"Ga32–O79": 3.39, "Ga33–O79": 4.07, "Ga38–O79": 3.02, "Ga47–O105": 3.24, "Ga57–O145": 3.72, "Al173–O248": 2.76, "Al181–O233": 2.69, "Al193–O221": 2.6}}, {"eV_higher": 1.15, "net_spin_moment_mu_B": 0, "new_bonds_angstrom": {"Ga39–O105": 2.14, "Ga40–O109": 1.92, "Ga41–O84": 1.94, "Ga41–O85": 1.94, "Ga41–O115": 2.11, "Ga42–O76": 2.07, "Ga47–O255": 2.08, "O79–N271": 1.27, "O99–N271": 1.23, "O145–H272": 0.99, "Al153–O211": 1.94, "Al169–O243": 2.06, "Al171–O217": 1.95, "Al186–O248": 1.96}, "broken_bonds_angstrom": {"Ga30–O85": 2.65, "Ga32–O79": 2.59, "Ga33–O79": 2.99, "Ga40–O84": 2.66, "Ga41–O99": 2.88, "Ga47–O105": 3.11, "Ga48–O109": 2.42, "Ga51–O99": 3.47, "Al173–O248": 2.68, "Al181–O233": 2.5, "Al183–O243": 2.45}}]}, "charge +3": {"HSE06": [{"eV_higher": 0.05, "net_spin_moment_mu_B": 1, "new_bonds_angstrom": {"Ga41–N271": 1.91, "Ga47–N271": 2.11, "O79–N271": 1.34, "O99–H272": 1.04}, "broken_bonds_angstrom": {"Ga32–O79": 2.42, "Ga33–O79": 3.21}}], "r²SCAN": [{"eV_higher": 0.05, "net_spin_moment_mu_B": 1, "new_bonds_angstrom": {"Ga41–N271": 1.95, "Ga47–N271": 2.11, "O76–H272": 0.98, "O79–N271": 1.36}, "broken_bonds_angstrom": {"Ga32–O79": 2.32, "Ga33–O79": 3.14}}, {"eV_higher": 0.18, "net_spin_moment_mu_B": 1, "new_bonds_angstrom": {"Ga41–N271": 1.95, "Ga47–N271": 2.14, "O73–H272": 0.99, "O79–N271": 1.37}, "broken_bonds_angstrom": {"Ga32–O79": 2.31, "Ga33–O79": 3.18}}, {"eV_higher": 0.37, "net_spin_moment_mu_B": 1, "new_bonds_angstrom": {"Ga41–N271": 1.95, "Ga47–N271": 2.11, "O79–N271": 1.36, "O145–H272": 1.04}, "broken_bonds_angstrom": {"Ga32–O79": 2.36, "Ga33–O79": 3.17}}]}, "charge +2": {"r²SCAN": [{"eV_higher": 0.74, "net_spin_moment_mu_B": 0, "new_bonds_angstrom": {"Ga41–N271": 1.9, "Ga46–N271": 2.34, "Ga47–N271": 2.0, "O79–N271": 1.55, "O105–H272": 0.98}, "broken_bonds_angstrom": {"Ga33–O79": 3.25}}, {"eV_higher": 0.78, "net_spin_moment_mu_B": 0, "new_bonds_angstrom": {"Ga41–N271": 1.93, "O79–N271": 1.5, "N271–H272": 1.02}, "broken_bonds_angstrom": {"Ga33–O79": 2.92}}, {"eV_higher": 1.18, "net_spin_moment_mu_B": 0, "new_bonds_angstrom": {"Ga41–N271": 1.92, "Ga46–N271": 2.04, "Ga47–N271": 2.26, "O73–N271": 1.58, "O73–H272": 1.04}, "broken_bonds_angstrom": {"Ga31–O73": 3.3, "Ga32–O73": 2.69}}]}, "charge +1": {"HSE06": [{"eV_higher": 0.08, "net_spin_moment_mu_B": 1, "new_bonds_angstrom": {"Ga41–N271": 1.92, "Ga47–N271": 2.07, "N271–H272": 1.02}}], "r²SCAN": [{"eV_higher": 0.11, "net_spin_moment_mu_B": 1, "new_bonds_angstrom": {"Ga41–N271": 1.89, "Ga46–N271": 2.0, "Ga47–N271": 1.99, "O73–H272": 0.97}}, {"eV_higher": 0.22, "net_spin_moment_mu_B": 1, "new_bonds_angstrom": {"Ga41–N271": 1.89, "Ga46–N271": 1.95, "Ga47–N271": 1.97, "O144–H272": 1.05}}, {"eV_higher": 0.29, "net_spin_moment_mu_B": 1, "new_bonds_angstrom": {"Ga41–N271": 1.89, "Ga46–N271": 1.98, "Ga47–N271": 1.94, "O145–H272": 1.03}}, {"eV_higher": 0.95, "net_spin_moment_mu_B": 1, "new_bonds_angstrom": {"Ga41–N271": 1.9, "Ga46–N271": 1.99, "Ga47–N271": 1.95, "O112–H272": 0.99}, "broken_bonds_angstrom": {"Ga53–O112": 2.55}}, {"eV_higher": 1.0, "net_spin_moment_mu_B": 1, "new_bonds_angstrom": {"Ga41–N271": 1.9, "Ga46–N271": 1.97, "Ga47–N271": 1.97, "O111–H272": 0.99}, "broken_bonds_angstrom": {"Ga53–O111": 2.55}}]}, "charge 0": {"r²SCAN": [{"eV_higher": 0.93, "net_spin_moment_mu_B": 0, "new_bonds_angstrom": {"Ga41–N271": 1.89, "Ga46–N271": 1.99, "Ga47–N271": 1.98, "N271–H272": 1.02}}, {"eV_higher": 1.78, "net_spin_moment_mu_B": 0, "new_bonds_angstrom": {"Ga41–N271": 1.82, "Ga46–N271": 1.86, "Ga47–N271": 1.89, "O144–H272": 1.04}}, {"eV_higher": 1.84, "net_spin_moment_mu_B": 0, "new_bonds_angstrom": {"Ga41–N271": 1.83, "Ga46–N271": 1.89, "Ga47–N271": 1.86, "O145–H272": 1.02}}]}}, "charges_tried_and_not_held_with_the_passivant": {"r²SCAN": {"+4": "a hole lay in the stack's own filled states, wholly or in part"}}, "run_times": ["r²SCAN relaxation in our DFT code, 23 runs (270 to 271 atoms): 60 to 564 s each on 16 vCPUs (AMD EPYC, AMD EPYC 9755, AMD EPYC 9R45, Intel Xeon, Intel Xeon 6975P-C).", "search of the defect's forms with the learned potential PET-MAD, 6 runs (270 to 271 atoms): 170 to 348 s each on 16 vCPUs (AMD EPYC, Intel Xeon).", "r²SCAN single point with a search for lower states in our DFT code, 3 runs (270 to 271 atoms): 108 to 288 s each on 16 vCPUs (AMD EPYC, Intel Xeon 6975P-C, Intel Xeon Platinum 8488C).", "r²SCAN rough single points on the proposed forms in our DFT code, 17 runs (270 to 271 atoms): 36 to 859 s each on 16 vCPUs (AMD EPYC, AMD EPYC 9755, Intel Xeon, Intel Xeon 6975P-C).", "r²SCAN relaxation in our DFT code, 79 runs (270 to 271 atoms): 10 to 47 s each on one H100.", "relaxations with a learned potential, and not DFT, 19 runs (270 to 271 atoms): 4 to 15 s each on one shared H100.", "r²SCAN single point with a search for lower states in our DFT code, 9 runs (270 to 271 atoms): 12 to 15 s each on one H100.", "HSE06 relaxation in our DFT code, 4 runs (270 to 271 atoms): 278 to 2,872 s each on 16 vCPUs (AMD EPYC, Intel Xeon, Intel Xeon 6975P-C).", "HSE06 single point with a search for lower states in our DFT code, 3 runs (270 to 271 atoms): 558 to 872 s each on 32 vCPUs (AMD EPYC, Intel Xeon).", "HSE06 relaxation in our DFT code, 27 runs (270 to 271 atoms): 14 to 70 s each on one H100.", "HSE06 single point with a search for lower states in our DFT code, 18 runs (270 to 271 atoms): 36 to 95 s each on one H100.", "HISS single point with a search for lower states in our DFT code, 14 runs (270 to 271 atoms): 50 to 118 s each on one H100.", "HISS single point with a search for lower states in our DFT code (270 atoms): 734 s on 32 vCPUs (AMD EPYC).", "TASK single point with a search for lower states in our DFT code, 14 runs (270 to 271 atoms): 12 to 25 s each on one H100.", "TASK single point with a search for lower states in our DFT code (270 atoms): 107 s on 16 vCPUs (AMD EPYC).", "r²SCAN displacements of hydrogen in our DFT code (271 atoms): 592 s on 16 vCPUs (Intel Xeon 6975P-C)."]}